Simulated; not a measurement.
{"formula": "C6H8O5", "space_group": "P2/c", "property": "effective masses", "method": {"name": "r²SCAN+rVV10 without spin–orbit coupling or phonons, as the bare bands' conductivity masses, averaged over each edge's carriers at 300 K", "program": "The DFT code and BoltzTraP2 26.3.1"}, "notes": ["A carrier's mass is the harmonic mean over directions.", "The distance to the next band is the least at one k-point, among the states within 0.1 eV of the edge.", "Values are capped at 50 mₑ. A heavier mass is only rough, and the interpolation's noise can make it far too light.", "Coordinates of k are in the reciprocal axes of the conventional cell.", "The remaining notes are on the crystal's structure and ground state.", "In a crystal of molecules, the gap in r²SCAN+rVV10 was typically 35 to 45% narrower than by G₀W₀ in our tests."], "caution": "Some of these results are doubtful; see the notes after them.", "values": {"electron_mass_mₑ": 1.5, "electron_masses_by_direction_mₑ": {"along b": 1.2, "at 16° from the normal to the bc plane": 1.4, "at 16° from c": 2.1}, "electron_density_of_states_mass_mₑ": 1.4, "effective_density_of_conduction_states_at_300_K_per_cm3": 4.3e+19, "conduction_bottom_at": "zone-boundary point k = (0.5, 0.5, 0)", "distance_to_the_next_conduction_band_eV": 0.03, "hole_mass_mₑ": 7.1, "hole_masses_by_direction_mₑ": {"along b": 2.4, "at 7° from c": "over 50", "at 7° from the normal to the bc plane": "over 50"}, "hole_density_of_states_mass_mₑ": 10, "effective_density_of_valence_states_at_300_K_per_cm3": 7.9e+20, "valence_top_at": "Γ", "distance_to_the_next_valence_band_eV": 0.0}, "structure": {"cell": {"a": 13.313, "b": 3.52, "c": 16.585, "beta": 128.51}, "sites": [["C", "4g", 0.0614, 0.1204, 0.1008], ["C", "4g", 0.0698, 0.0429, 0.4636], ["C", "4g", 0.13, 0.0752, 0.064], ["C", "4g", 0.3708, 0.4107, 0.9312], ["C", "4g", 0.4333, 0.4455, 0.3951], ["C", "4g", 0.4366, 0.355, 0.0358], ["H", "4g", 0.0555, 0.2011, 0.8096], ["H", "4g", 0.0723, 0.3728, 0.2131], ["H", "4g", 0.2245, 0.0035, 0.4774], ["H", "4g", 0.2315, 0.1403, 0.1138], ["H", "4g", 0.2704, 0.3319, 0.8768], ["H", "4g", 0.2779, 0.3625, 0.2568], ["H", "4g", 0.4293, 0.0936, 0.1373], ["H", "4g", 0.4422, 0.3198, 0.7513], ["O", "2e", 0, 0.6306, 0.25], ["O", "2f", 0.5, 0.8476, 0.25], ["O", "4g", 0.1268, 0.7684, 0.7014], ["O", "4g", 0.1348, 0.0866, 0.4246], ["O", "4g", 0.3714, 0.214, 0.0684], ["O", "4g", 0.3708, 0.3887, 0.2922]], "relaxed_in": "r²SCAN+rVV10", "starting_structure": "a measured one from the Crystallography Open Database"}, "ground_state": {"method": "r²SCAN+rVV10", "program": "dft", "energy_above_hull_meV_per_atom": 173, "magnetic_order": "none"}, "notes_on_the_results": {"notes": ["Holes, whose edge lies at Γ: 2.37 mₑ along b, 560 at 7° from c and 3300 at 7° from the normal to the bc plane, with a harmonic mean of 7.06. Their density-of-states mass, with all bands and valleys, is 9.97 mₑ. Two bands meet at the edge, to within 5 meV.", "The remaining notes are on the crystal's structure and ground state.", "Its volume ends 6% smaller than in the measured structure from which it began. The calculation leaves out thermal and zero-point expansion."], "on_the_method": {"known_error": "We have no test on crystals of molecules or on bands as narrow as its holes', whose masses depend strongly on the functional, and whose real carriers often hop as small polarons."}}, "run_times": {"this_property": ["r²SCAN+rVV10 single point with band energies, 5 runs (76 atoms, 20 k-points): from 11 s (bands at 36 k-points) to 75 s (bands at 152 k-points) on 16 vCPUs, summing to 3.1 min.", "BoltzTraP2, band interpolation and Boltzmann transport (76 atoms, 8 bands, 181 irreducible k-points): 3 s on 4 vCPUs (Intel Xeon).", "Together these used 50 vCPU-minutes."]}}